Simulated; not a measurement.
{"formula": "CaSi2", "space_group": "I4_1/amd", "property": "relaxed structure and formation energy", "method": {"name": "r²SCAN", "program": "dft", "known_error": "On alloys and other crystals with few anions or none in our tests, it missed measured formation enthalpies by 0.05 eV per atom and volumes by 1.5% on average. Its competing phases and elements may have used one too. Put on one zero, their energies agreed within 0.13 meV per atom in nine of ten, but about one magnetic run in fifty ended in another state."}, "notes": ["A learned potential took the relaxation's first steps, and DFT finished it. No distortion of lower symmetry was looked for, except any that an order of spins or orbitals brings, so the crystal may be unstable against one.", "The hull is built from a list of measured and predicted phases of these elements, in the same method. Most of those were relaxed by a learned potential and then loosely by DFT, which in a few left the potential's cell as it was.", "The states at the Fermi level are averaged over about 0.1 eV.", "The formation energy is relative to fcc Ca and diamond Si.", "A real form can lie above another if it is made at high pressure or temperature. DFT can also misrank two forms, as r²SCAN puts rutile above anatase, and hcp Co above bcc."], "values": {"formation_energy_eV_per_atom": -0.407, "energy_above_hull_meV_per_atom": 24, "cohesive_energy_eV_per_atom": 4.21, "band_gap_eV": 0.0, "states_at_fermi_level_per_eV_per_atom": 0.25, "unenhanced_sommerfeld_coefficient_mJ_per_K2_per_mol_of_atoms": 0.59, "density_g_per_cm3": 2.61, "volume_Å3_per_atom": 20.45, "magnetic_order": "none", "dimensions_of_bonding": 3, "is_polar": false, "nearest_neighbours_Å": {"Si–Si": 2.29, "Ca–Si": 3.09}, "neighbours": {"Ca": "12 Si (4 at 3.09 and 8 at 3.22 Å)", "Si": "3 Si (1 at 2.29 and 2 at 2.39 Å) and 6 Ca (2 at 3.09 and 4 at 3.22 Å)"}, "shortest_distances_of_other_pairs_Å": {"Ca–Ca": 3.99}, "lowest_mixture_of_other_formulas": [{"formula": "Ca3Si4", "space_group": "P6_3/m", "share_of_atoms": 0.778, "formation_energy_eV_per_atom": -0.534, "structure_is_from": "the Materials Project"}, {"formula": "Si", "share_of_atoms": 0.222}], "energy_above_that_mixture_meV_per_atom": 8}, "measured": ["The measured superconducting critical temperature is 1.58 K (quoted by Nakanishi et al., arXiv:0805.2649, 2008).", "Measured: band gap 0 eV (α-ThSi2 type, a metal, no gap).", "Measured: density 2.58 g/cm³ (α-ThSi2 type, high-pressure high-temperature synthesised form, X-ray diffraction).", "Measured on CaSi2 (R-3m): formation enthalpy -113 kJ/mol (give or take 0.017, at 298 K, from vapour pressures by Knudsen effusion).", "Measured on CaSi2 (R-3m): formation enthalpy -151.04 kJ/mol.", "Measured on CaSi2 (C12, R-3m): formation enthalpy -151 kJ/mol (298 K).", "Measured on CaSi2 (P-3m1): volume 22.25 Å³/atom (diffraction)."], "structure": {"origin_choice": 2, "cell": {"a": 4.261, "c": 13.516}, "sites": [["Ca", "4a", 0, 0.75, 0.125], ["Si", "8e", 0, 0.25, 0.2902]], "relaxed_in": "r²SCAN", "before_relaxation": {"source": "a calculated one from the Materials Project", "space_group": "I4_1/amd", "origin_choice": 2, "cell": {"a": 4.257, "c": 13.523}, "sites": [["Ca", "4a", 0, 0.75, 0.125], ["Si", "8e", 0, 0.25, 0.2905]]}}, "notes_on_the_results": {"notes": ["The crystal lies 24 meV per atom above another structure of this formula, one from the Materials Project in space group R-3m. That structure has a formation energy of −0.431 eV per atom and 21.9 Å³ per atom, and is listed with 6 atoms in its primitive cell. On its own mesh of k-points, that structure's gap is zero in r²SCAN.", "The relaxed crystal is itself among the listed phases, one from the Materials Project, and the Materials Project or the COD lists a sample in its space group.", "No moments survive from a start with parallel spins.", "Its electrons could fill whole bands, but these overlap the next by at least 1.13 eV."]}, "run_times": {"relaxation_and_ground_state": ["The learned potential PET-MAD, first guess at the structure, which DFT may not use (6 atoms): 13 s on 4 vCPUs (AMD EPYC).", "r²SCAN single point, 4 runs (6 atoms): from 6 s (256 k-points, light settings) to 17 s (800 k-points) on 4 vCPUs, summing to 42 s.", "r²SCAN relaxation (6 atoms, 288 k-points, 4 steps): 8 s on 4 vCPUs (AMD EPYC).", "r²SCAN relaxation (6 atoms, 800 k-points, 5 steps): 6 s on 16 vCPUs (AMD EPYC).", "r²SCAN single point with band energies (6 atoms, 400 k-points, bands at 172 k-points): 12 s on 4 vCPUs (AMD EPYC).", "Together these used 6.6 vCPU-minutes."]}}